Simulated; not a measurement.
{"formula": "SrFe3Cr9O19", "space_group": "P6_3/mmc", "property": "electric field gradients and quadrupole couplings", "method": {"name": "r²SCAN+U (U = 2.5 eV on Fe and 1 eV on Cr)", "program": "dft", "known_error": "In our tests on 74 crystals, none a known magnet or with a U, 83 quadrupole couplings lay typically 10% from the measured ones, but small ones can be far off, and in four salts with nearly degenerate d orbitals Fe's Mössbauer splittings were mostly 1.6 to 3 times too large."}, "notes": ["The gradients are for atoms at rest. Vzz is the tensor's principal value of largest size. A coupling is the size of eQVzz/h, for the isotope's tabulated quadrupole moment Q (Stone, IAEA, INDC(NDS)-0833, 2021). A site's number counts its element's sites in the structure's order.", "The gradients are those of the magnetic state, whose order, uneven filling of the orbitals or slight distortion can give a site a gradient or an asymmetry that the structure's symmetry forbids. Where it makes a site's atoms differ, the largest is given. An NQR line leaves out the hyperfine field of that order, which would split it.", "The remaining notes are on the crystal's structure and ground state.", "In our tests on oxides, the gap in r²SCAN with a U missed measured ones by 0.5 eV on average, and was about as often too wide as too narrow.", "r²SCAN+U can choose the wrong magnetic order, or give one to a crystal that really has none."], "structure": {"cell": {"a": 5.841, "c": 22.646}, "sites": [["Sr", "2c", "1/3", "2/3", 0.25], ["Fe", "2b", 0, 0, 0.25], ["Fe", "4f", "1/3", "2/3", 0.5276], ["Cr", "2a", 0, 0, 0], ["Cr", "4f", "1/3", "2/3", 0.6918], ["Cr", "12k", 0.1678, 0.3356, 0.1084], ["O", "4e", 0, 0, 0.1523], ["O", "4f", "1/3", "2/3", 0.0571], ["O", "6h", 0.8148, 0.6296, 0.25], ["O", "12k", 0.1538, 0.3076, 0.5534], ["O", "12k", 0.4928, 0.9856, 0.1516]], "relaxed_in": "r²SCAN+U (U = 2.5 eV on Fe and 1 eV on Cr)", "starting_structure": "a guess, made by putting other elements into another crystal's structure, and relaxing or resizing it with learned potentials"}, "values": {"sites": {"Sr": {"Vzz_1e21_V_per_m2": -4.68, "asymmetry": 0.0, "isotope": "87Sr", "quadrupole_coupling_size_MHz": 34.5, "highest_NQR_line_MHz": 5.75}, "Fe1": {"Vzz_1e21_V_per_m2": 12.2, "asymmetry": 0.0}, "Fe2": {"Vzz_1e21_V_per_m2": 2.25, "asymmetry": 0.0}, "Cr1": {"Vzz_1e21_V_per_m2": -1.02, "asymmetry": 0.0, "isotope": "53Cr", "quadrupole_coupling_size_MHz": 3.68, "highest_NQR_line_MHz": 1.84}, "Cr2": {"Vzz_1e21_V_per_m2": 0.24, "asymmetry": 0.0, "isotope": "53Cr", "quadrupole_coupling_size_MHz": 0.865, "highest_NQR_line_MHz": 0.433}, "Cr3": {"Vzz_1e21_V_per_m2": 1.75, "asymmetry": 0.49, "isotope": "53Cr", "quadrupole_coupling_size_MHz": 6.36, "highest_NQR_line_MHz": 3.31}, "O1": {"Vzz_1e21_V_per_m2": 0.42, "asymmetry": 0.0, "Vzz_axis": "along c", "isotope": "17O", "quadrupole_coupling_size_MHz": 0.257, "highest_NQR_line_MHz": 0.077}, "O2": {"Vzz_1e21_V_per_m2": 3.37, "asymmetry": 0.0, "Vzz_axis": "along c (towards a neighbouring Fe)", "isotope": "17O", "quadrupole_coupling_size_MHz": 2.08, "highest_NQR_line_MHz": 0.625}, "O3": {"Vzz_1e21_V_per_m2": 4.62, "asymmetry": 0.6, "Vzz_axis": "at right angles to c (towards a neighbouring Fe)", "isotope": "17O", "quadrupole_coupling_size_MHz": 2.86, "highest_NQR_line_MHz": 0.808}, "O4": {"Vzz_1e21_V_per_m2": 2.91, "asymmetry": 0.32, "Vzz_axis": "towards a neighbouring Fe", "isotope": "17O", "quadrupole_coupling_size_MHz": 1.8, "highest_NQR_line_MHz": 0.53}, "O5": {"Vzz_1e21_V_per_m2": -5.85, "asymmetry": 0.14, "Vzz_axis": "at 79° to its shortest bond (to Cr)", "isotope": "17O", "quadrupole_coupling_size_MHz": 3.62, "highest_NQR_line_MHz": 1.08}}}, "ground_state": {"method": "r²SCAN+U", "program": "dft", "energy_above_hull_meV_per_atom": 0, "magnetic_order": "ferrimagnetic"}, "notes_on_the_results": {"notes": ["By Löwdin's projections, O2's p orbital along the axis of Vzz holds 1.67 electrons, and the two across it 1.73 each on average; O3's p orbital along the axis of Vzz holds 1.63 electrons, and the two across it 1.73 each on average; O5's p orbital along the axis of Vzz holds 1.78 electrons, and the two across it 1.63 each on average. These counts move charge from anions to cations, so they compare only between sites with like neighbours, and to about 0.03 electron. In our tests an imbalance of under 0.2 electron followed the gradient poorly."]}, "run_times": {"this_property": ["r²SCAN+U single point with electric field gradients (64 atoms, 98 k-points, spin-polarised): 2.0 min on 16 vCPUs (AMD EPYC).", "r²SCAN+U single point (64 atoms, 98 k-points, spin-polarised): 3.7 min on 16 vCPUs (Intel Xeon).", "Together these used 93 vCPU-minutes."]}}